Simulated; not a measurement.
{"property": "how strain changes a hop's barrier", "host": "zinc-blende BN", "formula": "BN", "defect": "an interstitial Li", "symbol": "Li_i", "method": "Plane-wave PAW DFT, in a supercell of 256 sites with one k-point away from Γ, Gaussian smearing of 0.01 eV and no symmetry, at 0 K and without vibrations, dispersion or spin–orbit coupling. The starts are the lowest form and the highest saddle of the lowest path for long-range travel that a search with elastic bands had found in r²SCAN, without strain and with an older build. r²SCAN relaxed the atoms to 0.005 eV/Å without strain, and to 0.01 at each strain of the series. The saddle, to twice those forces, came from a minimum-mode search that tested its curvature and order once but not its ends, and was mostly followed by relaxations across that mode and our own Newton steps along it. HSE06 and PBEsol each moved the atoms again, without strain. Each method has its own lattice and elastic constants, and its cutoff's middle is 570 eV in r²SCAN, 510 eV in HSE06 and 510 eV in PBEsol. Each relaxed cell was searched for lower electronic states. A strained one starts from the unstrained structure and magnetic order, so another form may come lower under strain. Dipoles come from the stress less the perfect supercell's, averaged over the defect's own symmetry. Charged formation energies have Kumagai and Oba's correction, with r²SCAN's static permittivity and its slope in the strain. Their dipoles take the band edge's own slope, in place of the program's estimated offset. A barrier is a plain difference of energies.", "known_error": "This kind missed its check against measurements. The main methods missed five measured migration volumes, all small, by 93% of their mean size on average. Only one was in a host with a gap, germanium, where r²SCAN has the right sign but over twice the size. No saddle's anisotropy was checked. A migration volume can depend on the supercell's size, mostly in oxides and Ge. In r²SCAN a larger supercell changed 13 of 77 migration volumes by over 10% and 0.5 Å³, with a median of 19% among those. Ten of them were among the 32 in oxides, and two among the five in Ge.", "definitions": "Strain and stress are positive in tension. The conventional cell's a lies along x and its b in the plane of x and y, and tensors are listed as xx, yy, zz, yz, xz and xy. The elastic dipole is minus the formation energy's slope in the strain, with the atoms' chemical potentials fixed. The relaxation volume is that energy's slope in the pressure, where 1 Å³ is 6.24 meV/GPa. It's the crystal's change of volume at a fixed number of sites. An atom's listed neighbours are only its nearest, and may leave out bonds that are over about a tenth longer. A charged defect's values depend on where its electrons go, and have the Fermi level tied to the valence band's top unless they name the conduction band. Where a strain splits either edge, dipoles and slopes take its mean. The barrier is the saddle's energy over the lowest form's, which needn't lie beside it, and leaves out the defect's formation. The migration dipole is the saddle's less the mean over the lowest form's orientations, and a positive migration volume means that pressure raises the barrier. Under biaxial strain the crystal is a film on the named plane with a free face, and under uniaxial stress a bar along the named direction with free sides, both by linear elasticity. Slopes are for the printed orientation under each equivalent plane or direction. The series takes at each sign the one that lowers the energy most, as if the defect could turn, and does so for the form and the saddle separately, so it gives the easiest copy of this hop, which needn't be enough for long-range travel. The barrier's slopes hold only while a strain splits the lowest form's orientations by less than kT.", "notes": ["This charge needn't be the stable one at a given Fermi level."], "host_crystal": {"space_group": "F-43m", "a_b_c_Å": {"r²SCAN": [3.61, 3.61, 3.61], "HSE06": [3.596, 3.596, 3.596], "PBEsol": [3.606, 3.606, 3.606]}, "volume_per_atom_Å3": {"r²SCAN": 5.88, "HSE06": 5.81, "PBEsol": 5.86}, "bulk_modulus_GPa": {"r²SCAN": 390, "HSE06": 404, "PBEsol": 386}, "elastic_constants_in_r²SCAN_GPa": {"C11": 823, "C12": 174, "C44": 467}, "band_gap_eV": {"r²SCAN": 5.0, "HSE06": 5.8, "PBEsol": 4.29}, "gap_under_pressure_meV_per_GPa": {"r²SCAN": 3.3, "HSE06": 3.3, "PBEsol": 2.7}}, "lowest_form": {"charge": 1, "net_spin_μB": 0, "structure_in_r²SCAN": {"point_group_within_0.04_Å": "-43m", "in_words": "One Li lies between the sites, with 4 N at 1.62 Å and 6 B at 1.90 Å.", "nearest_atoms_Å": ["Li 0.00 0.00 0.00", "N 0.93 -0.93 -0.93", "N 0.93 0.93 0.93", "N -0.93 0.93 -0.93", "N -0.93 -0.93 0.93", "B 0.00 0.00 1.90", "B -1.90 0.00 0.00", "B 1.90 0.00 0.00", "B 0.00 -1.90 0.00", "B 0.00 1.90 0.00", "B 0.00 0.00 -1.90"]}, "Bader_charges_and_volumes_in_r²SCAN": "Li +0.81 e and 1.6 Å³; the perfect host's B +2.26 e and 1.5 Å³; the perfect host's N -2.26 e and 10.3 Å³", "elastic_dipole_eV": {"r²SCAN": [14.4, 14.4, 14.4, 0.0, 0.0, 0.0], "HSE06": [14.3, 14.3, 14.3, 0.0, 0.0, 0.0], "PBEsol": [14.0, 14.0, 14.0, 0.0, 0.0, 0.0]}, "relaxation_volume_Å3": {"r²SCAN": 5.9, "HSE06": 5.7, "PBEsol": 5.8}, "relaxation_volume_with_the_Fermi_level_at_the_conduction_band_Å3": {"r²SCAN": 6.4, "HSE06": 6.2, "PBEsol": 6.3}}, "saddle": {"charge": 1, "net_spin_μB": 0, "structure_in_r²SCAN": {"point_group_within_0.04_Å": "3m", "in_words": "One Li lies between the sites, with 3 N at 1.59 Å and 3 B at 1.68 Å.", "nearest_atoms_Å": ["Li 0.00 0.00 0.00", "N -1.44 0.48 -0.48", "N 0.48 -1.44 -0.48", "N 0.48 0.48 1.44", "B -0.51 1.52 0.51", "B 1.52 -0.51 0.51", "B -0.51 -0.51 -1.52"]}, "Bader_charges_and_volumes_in_r²SCAN": "Li +0.81 e and 1.7 Å³", "elastic_dipole_eV": {"r²SCAN": [16.9, 16.9, 16.9, 5.6, 5.6, -5.6], "HSE06": [16.8, 16.8, 16.8, 5.5, 5.5, -5.5], "PBEsol": [16.6, 16.6, 16.6, 5.4, 5.4, -5.4]}, "relaxation_volume_Å3": {"r²SCAN": 6.9, "HSE06": 6.7, "PBEsol": 6.9}, "relaxation_volume_with_the_Fermi_level_at_the_conduction_band_Å3": {"r²SCAN": 7.5, "HSE06": 7.2, "PBEsol": 7.3}}, "hop": {"largest_moves_between_its_ends": "Li by (0.9, 0.9, -0.9) Å", "barrier_eV": {"r²SCAN": 1.78, "HSE06": 1.82, "PBEsol": 1.75}, "migration_dipole_eV": {"r²SCAN": [2.6, 2.6, 2.6, 5.6, 5.6, -5.6], "HSE06": [2.6, 2.6, 2.6, 5.5, 5.5, -5.5], "PBEsol": [2.5, 2.5, 2.5, 5.4, 5.4, -5.4]}, "migration_volume_Å3": {"r²SCAN": 1.1, "HSE06": 1.0, "PBEsol": 1.1}, "slopes_of_the_barrier": {"meV_per_%_of_biaxial_strain": {"(0 0 1), (0 1 0), (1 0 0)": {"r²SCAN": -41, "HSE06": -40, "PBEsol": -39}}, "meV_per_%_of_strain_under_uniaxial_stress": {"[1 1 0], [1 0 -1], [0 1 -1]": {"r²SCAN": 35, "HSE06": 35, "PBEsol": 33}, "[1 -1 0], [0 1 1], [1 0 1]": {"r²SCAN": -76, "HSE06": -75, "PBEsol": -73}}}, "classical_rates_with_an_assumed_prefactor_of_1e13_per_s": {"at_400_°C": {"log10_of_hops_per_s": {"r²SCAN": -0.4, "HSE06": -0.6, "PBEsol": -0.1}, "factor_at_1_GPa_of_pressure": {"r²SCAN": 0.89, "HSE06": 0.9, "PBEsol": 0.89}, "range_of_the_methods_in_decades": 0.5}}}, "agreement_of_the_methods": "Each of the defect's volumes and slopes has 3 methods. Of the 8 that aren't close to zero, they agree on every sign, and their range is a median 4% of the largest size. With r²SCAN in a supercell of 512 sites with its own shape and k-point, the migration volume is 1.1 Å³ against 1.1, which differs by 0% of the host's volume per atom. Its dipole's components change by up to 0.0 eV and its principal values by 0.0, of at most 8.6. The barrier there is 1.77 eV against 1.78, a change of 0.7%.", "series_in_r²SCAN": {"hydrostatic_pressure": {"volume_change_%": [-1.5, 0.0, 1.5], "pressure_GPa": [6.04, 0.0, -5.69], "lowest_form": {"mean_distance_from_Li_to_its_4_nearest_N_Å": [1.61, 1.618, 1.626]}, "saddle": {"mean_distance_from_Li_to_its_3_nearest_N_Å": [1.584, 1.593, 1.602]}, "barrier_eV": [1.824, 1.785, 1.746]}, "biaxial_strain_on_(0 0 1)_unless_another_is_named": {"strain_%": [-2.0, -1.0, 0.0, 1.0, 2.0], "stress_GPa": [-19.91, -9.59, 0.0, 8.9, 17.17], "volume_change_per_unit_strain": 1.58, "lowest_form": {"mean_distance_from_Li_to_its_4_nearest_N_Å": [1.601, 1.609, 1.618, 1.626, 1.635]}, "saddle": {"mean_distance_from_Li_to_its_3_nearest_N_Å": [1.575, 1.584, 1.593, 1.602, 1.612]}, "barrier_eV": [1.861, 1.824, 1.785, 1.743, 1.698]}, "uniaxial_stress_along_[1 1 0]_unless_another_is_named": {"strain_%": [-1.0, 0.0, 1.0], "stress_GPa": [-9.6, 0.0, 8.99], "volume_change_per_unit_strain": 0.79, "lowest_form": {"mean_distance_from_Li_to_its_4_nearest_N_Å": [1.613, 1.618, 1.622]}, "saddle": {"direction": ["[1 1 0]", null, "[1 -1 0]"], "mean_distance_from_Li_to_its_3_nearest_N_Å": [1.591, 1.593, 1.6]}, "barrier_eV": [1.748, 1.785, 1.709]}}, "run_times": ["r²SCAN relaxation and search for lower states of the perfect supercell, in the DFT code (256 atoms): 100 s on 8 vCPUs (AMD EPYC).", "r²SCAN relaxation and search for lower states, in the DFT code (257 atoms): 249 s on 8 vCPUs (Intel Xeon).", "r²SCAN relaxations and searches for lower states under strain of the perfect supercell, in the DFT code, 4 runs (256 atoms): 153 to 277 s each on 8 vCPUs (AMD EPYC).", "r²SCAN relaxations and searches for lower states under strain, in the DFT code (257 atoms): 1,089 s on 8 vCPUs (Intel Xeon).", "r²SCAN saddle search and search for lower states, in the DFT code (257 atoms): 835 s on 8 vCPUs (Intel Xeon).", "r²SCAN saddle searches and searches for lower states under strain, in the DFT code (257 atoms): 1,343 s on 8 vCPUs (Intel Xeon).", "HSE06 relaxation and search for lower states of the perfect supercell, in the DFT code (256 atoms): 29 s on one H200.", "HSE06 relaxation and search for lower states, in the DFT code (257 atoms): 38 s on one H200.", "HSE06 saddle search and search for lower states, in the DFT code (257 atoms): 31 s on one H200.", "PBEsol relaxation and search for lower states of the perfect supercell, in the DFT code (256 atoms): 63 s on 8 vCPUs (AMD EPYC).", "PBEsol relaxation and search for lower states, in the DFT code (257 atoms): 131 s on 8 vCPUs (Intel Xeon).", "PBEsol saddle search and search for lower states, in the DFT code (257 atoms): 69 s on 8 vCPUs (AMD EPYC).", "r²SCAN relaxation and search for lower states of the perfect supercell, in the DFT code (512 atoms): 423 s on 16 vCPUs (Intel Xeon).", "r²SCAN relaxation and search for lower states, in the DFT code (513 atoms): 344 s on 16 vCPUs (Intel Xeon).", "r²SCAN saddle search and search for lower states, in the DFT code (513 atoms): 246 s on 16 vCPUs (AMD EPYC)."]}